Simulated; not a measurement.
{"formula": "NaBaPt2Pb4", "space_group": "Amm2", "property": "relaxed structure and formation energy", "method": {"name": "r²SCAN", "program": "dft", "known_error": "On alloys and other crystals with few anions or none in our tests, it missed measured formation enthalpies by 0.05 eV per atom and volumes by 1.5% on average. Its competing phases and elements may have used any of our builds. Put on one zero, their energies agreed within 0.13 meV per atom in nine of ten, but about one magnetic run in fifty ended in another state."}, "notes": ["A learned potential took the relaxation's first steps, and DFT finished it. No distortion of lower symmetry was looked for, except any that an order of spins or orbitals brings, so the crystal may be unstable against one.", "The values with spin–orbit coupling rest on a further run, with no atom moved. All the others leave it out. In our tests on four compounds of Pb, formation energies lay 0.12 eV per atom below measured enthalpies on average without the coupling, and 0.03 below with it.", "The hull is built from a list of measured and predicted phases of these elements, in the same method. Most of those were relaxed by a learned potential and then loosely by DFT, which in a few left the potential's cell as it was.", "In our tests the cohesive energies of 22 transition metals missed by 0.4 eV per atom on average, and a compound carries its elements' errors in proportion.", "Without spin–orbit coupling, which lowers free atoms of Tl, Pb, Bi and Po, the cohesive energy is too high.", "The states at the Fermi level are averaged over about 0.1 eV.", "A label such as Pt1 counts that element's sites, in the structure's order.", "The formation energy is relative to bcc Na, bcc Ba, fcc Pt and fcc Pb.", "Our list of phases has no other structure of this formula, so none was compared."], "structure": {"cell": {"a": 8.02, "b": 4.563, "c": 11.863}, "sites": [["Na", "2a", 0, 0, 0], ["Ba", "2b", 0.5, 0, 0.1228], ["Pt", "2a", 0, 0, 0.2714], ["Pt", "2b", 0.5, 0, 0.8492], ["Pb", "4c", 0.1964, 0, 0.7142], ["Pb", "4c", 0.2897, 0, 0.4142]], "relaxed_in": "r²SCAN", "before_relaxation": {"source": "a calculated one from the Open Quantum Materials Database", "space_group": "Amm2", "cell": {"a": 8.242, "b": 4.609, "c": 11.768}, "sites": [["Na", "2a", 0, 0, 0], ["Ba", "2b", 0.5, 0, 0.1292], ["Pt", "2a", 0, 0, 0.2771], ["Pt", "2b", 0.5, 0, 0.8516], ["Pb", "4c", 0.1947, 0, 0.716], ["Pb", "4c", 0.2903, 0, 0.4196]]}}, "values": {"formation_energy_eV_per_atom": -0.507, "energy_above_hull_meV_per_atom": 2, "cohesive_energy_eV_per_atom": 3.72, "band_gap_eV": 0.0, "states_at_fermi_level_per_eV_per_atom": 0.33, "unenhanced_sommerfeld_coefficient_mJ_per_K2_per_mol_of_atoms": 0.77, "density_g_per_cm3": 10.55, "volume_Å3_per_atom": 27.14, "magnetic_order": "none", "formation_energy_with_spin_orbit_eV_per_atom": -0.475, "band_gap_with_spin_orbit_eV": 0.0, "states_at_fermi_level_with_spin_orbit_per_eV_per_atom": 0.36, "dimensions_of_bonding": 3, "is_polar": true, "nearest_neighbours_Å": {"Pt–Pb": 2.85, "Na–Pt": 3.22, "Ba–Pt": 3.25}, "neighbours": {"Na": "3 Pt (1 at 3.22 and 2 at 3.54 Å) and 10 Pb (4 at 3.41, 2 at 3.74 and 4 at 3.76 Å)", "Ba": "3 Pt (1 at 3.25 and 2 at 3.52 Å) and 10 Pb (4 at 3.51, 4 at 3.76 and 2 at 3.85 Å)", "Pt1": "6 Pb (4 at 2.85 and 2 at 2.88 Å) and 3 Na (1 at 3.22 and 2 at 3.54 Å)", "Pt2": "6 Pb (2 at 2.91 and 4 at 2.94 Å) and 3 Ba (1 at 3.25 and 2 at 3.52 Å)", "Pb1": "3 Pt (2 at 2.85 and 1 at 2.91 Å), 4 Pb (1 at 3.15, 2 at 3.38 and 1 at 3.64 Å), 2 Ba at 3.51 Å and 3 Na (1 at 3.74 and 2 at 3.76 Å)", "Pb2": "3 Pt (1 at 2.88 and 2 at 2.94 Å), 4 Pb (1 at 3.37, 2 at 3.38 and 1 at 3.64 Å), 2 Na at 3.41 Å and 3 Ba (2 at 3.76 and 1 at 3.85 Å)"}, "lowest_mixture_of_other_formulas": [{"formula": "BaPtPb2", "space_group": "Cmcm", "share_of_atoms": 0.5, "formation_energy_eV_per_atom": -0.67, "structure_is_from": "OQMD"}, {"formula": "NaPtPb2", "space_group": "Cmcm", "share_of_atoms": 0.5, "formation_energy_eV_per_atom": -0.347, "structure_is_from": "OQMD"}], "energy_above_that_mixture_meV_per_atom": 2}, "notes_on_the_results": {"notes": ["No moments survive from a start with parallel spins."]}, "run_times": {"relaxation_and_ground_state": ["The learned potential PET-MAD, first guess at the structure, which DFT may not use (8 atoms): 17 s on 4 vCPUs (AMD EPYC).", "r²SCAN single point, 4 runs (8 atoms): from 18 s (162 k-points, light settings) to 51 s (480 k-points) on 4 vCPUs (Intel Xeon), summing to 2.1 min.", "r²SCAN relaxation, 2 runs (8 atoms): 27 s (480 k-points, 4 steps) and 43 s (240 k-points, 7 steps) on 16 vCPUs (Intel Xeon).", "r²SCAN single point with band energies (8 atoms, 240 k-points, bands at 172 k-points): 30 s on 16 vCPUs (Intel Xeon).", "r²SCAN single point with density of states (8 atoms, 96 k-points, 768-point k-mesh for the density of states): 16 s on 16 vCPUs (Intel Xeon).", "r²SCAN+SOC single point with density of states (8 atoms, 96 k-points, 768-point k-mesh for the density of states): 65 s on 16 vCPUs (Intel Xeon).", "Together these used 58 vCPU-minutes."]}}